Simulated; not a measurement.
{"formula": "NbVPt2", "space_group": "Cmmm", "property": "altermagnetism and spin splitting", "method": {"name": "r²SCAN", "program": "dft", "known_error": "Its classing of a given order agreed with a second analysis for all 137 antiferromagnets in our tests, so it is as sure as the calculated order and structure."}, "notes": ["The values leave out spin–orbit coupling.", "The remaining notes are on the crystal's structure and ground state.", "r²SCAN can give a metal moments that are too large, or that the real one lacks, and can choose the wrong order."], "structure": {"cell": {"a": 5.551, "b": 8.028, "c": 2.755}, "sites": [["Nb", "2a", 0, 0, 0], ["V", "2b", 0.5, 0, 0], ["Pt", "4f", 0.25, 0.25, 0.5]], "relaxed_in": "r²SCAN", "starting_structure": "a calculated one from the Alexandria database"}, "values": {"is_altermagnet": false, "largest_spin_moment_within_a_sphere_μB": 1.54}, "ground_state": {"method": "r²SCAN", "program": "dft", "energy_above_hull_meV_per_atom": 47, "magnetic_order": "antiferromagnetic"}, "notes_on_the_results": {"notes": ["In the calculated order, spins are opposed in all of the V–V pairs at 2.76 Å. The real crystal's pattern can be another.", "It isn't an altermagnet, since a translation takes one spin's atoms to the other's, which makes the two spins' bands the same at every k-point. None of the orders that were searched is one."]}}